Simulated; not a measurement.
{"formula": "ScGaGe", "space_group": "Cmcm", "property": "optical response and colour of a metal", "method": {"name": "r²SCAN", "program": "dft", "known_error": "In our tests on 21 metals, its reflectance near 633 nm missed the measured one by 4 percentage points in the median, but by 19 to 28 in copper, TiN and AuAl₂, and in an earlier test by 38 in VN."}, "notes": ["The spectrum is that of independent particles, without local fields or spin–orbit coupling. The free electrons' damping isn't calculated, but taken as 0.1 eV. The transitions between bands are smeared by 0.1 eV, and their lifetimes, which would smooth peaks and dips, are left out.", "A reflectance is a flat surface's at normal incidence, and the colour is that of its mirror reflection in daylight. They and ε are means over polarisations. The film is free-standing and has that mean ε, and the sunlight is AM1.5G. The sphere is far smaller than the wavelength, and a value for a range is a mean over photon energy.", "The lowest plasmon is taken as the first energy at which ε₁ rises through zero with an ε₂ under 2, or under 5 if that zero is sharp. The strongest peak of energy loss can lie far higher. Over 8 eV ε₁ often grazes zero, so the plasmon can be many eV wide, and another zero could have counted. Its energy hasn't been tested against measurement."], "caution": "The crystal's structure or ground state is in some doubt; see the notes after the results.", "structure": {"cell": {"a": 3.96, "b": 14.472, "c": 3.807}, "sites": [["Sc", "4c", 0, 0.0923, 0.25], ["Ga", "4c", 0, 0.7435, 0.25], ["Ge", "4c", 0, 0.4337, 0.25]], "relaxed_in": "r²SCAN", "starting_structure": "a calculated one from the Alexandria database"}, "values": {"unscreened_plasma_energy_of_free_electrons_eV": 5.46, "least_unscreened_plasma_energy_over_polarisations_eV": 4.4, "polarisation_of_plasmon_and_onset": "along c", "lowest_plasmon_eV": 15.89, "interband_onset_eV": null, "reflectance_percent": {"450 nm": 56, "550 nm": 58, "633 nm": 57, "650 nm": 57}, "permittivity_at_633_nm": {"ε1": -2.5, "ε2": 22}, "interband_ε2": {"0.5 eV": 75, "0.75 eV": 56, "1 eV": 39, "1.25 eV": 28, "1.5 eV": 24, "2 eV": 21, "3 eV": 16, "5 eV": 9.3}, "plasmonic_quality_−ε1/ε2_at_633_nm": 0.12, "colour_CIELAB": {"L*": 80, "a*": -1, "b*": 1, "C*": 2}, "sunlight_absorbed_by_an_opaque_piece_percent": 35, "daylight_through_a_10_nm_film_percent": 21, "width_of_hyperbolic_range_eV": 0.0, "absorption_of_a_small_sphere_in_water_um2_per_um3": {"400 to 700 nm": 14, "700 to 1350 nm": 4.8}, "mean_interband_ε2_from_800_to_2500_nm": 42}, "ground_state": {"method": "r²SCAN", "program": "dft", "energy_above_hull_meV_per_atom": 68, "magnetic_order": "none"}, "notes_on_the_results": {"notes": ["The free electrons' plasma energy is 5.46 eV (4.6 along a, 4.4 along b and 7.0 along c). The plasmon is given for light polarised along c, where the crystal conducts best. That polarisation's ε₁ first rises through zero at 2.61 eV, but with an ε₂ of 17 that is too damped to count as a plasmon. The lowest zero that is sharp, or has little loss, is the plasmon at 15.89 eV.", "For light polarised along c, the ε₂ of the transitions between bands is already over 1 at 0.3 eV, the lowest energy that is looked at, so no onset is given. A clear window, in which it stays under 1 just above the plasmon, is looked for only where the plasmon lies under 5 eV.", "At 633 nm, by axis, ε is 1.1 + 20i along a, −7.4 + 27i along b and −1.3 + 17i along c. Depending on the polarisation, it reflects 53% along a, 64% along b and 53% along c, a contrast of 11 points.", "The absorption of a small sphere of it in water has no strong, clear peak between 0.5 and 5 eV, but rises to 58 μm² per μm³ by 5 eV. The sphere's plasmon needs ε₁ near −3.5 and a small ε₂.", "From 1.90 eV to 2.22 eV, ε₁ is negative for one polarisation and positive for another, and that is the widest of several such stretches. But to count as hyperbolic it has to be larger in size than ε₂ in both, and no such range is 0.05 eV wide. Within that stretch it comes nearest at 2.04 eV, where ε is 1.9 + 21i along a, −7.8 + 27i along b and −0.83 + 19i along c.", "The remaining notes are on the crystal's structure and ground state.", "Another structure of this formula, one built by analogy with a form of ScAlGe, in space group Cmcm too but with its atoms arranged differently, lies 7 meV per atom below the crystal."]}, "run_times": {"this_property": ["r²SCAN single point with independent-particle optics (6 atoms, 512 k-points, 256-point k-mesh for the optics, 83 bands, k·p interpolation between the k-points): 54 s on 4 vCPUs (Intel Xeon)."]}}